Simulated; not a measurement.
{"formula": "Cs2Hg3I8·H2O", "space_group": "Cm", "property": "surface energy and band edges", "of": {"face": "(0 1 0)", "termination": "HgI, with I at 0.12 Å beneath it as cut"}, "method": {"name": "r²SCAN+rVV10 on a slab, with HSE06 for the band edges that are marked so", "program": "dft", "known_error": "In our tests on ten faces, ionisation energies were on average 0.4 eV off in HSE06 and 0.8 in r²SCAN, and up to 1.1 and 1.7 too low (MgO), and seven faces' affinities 0.3 and 0.4 eV off on average, and up to 0.9 and 1.2; the surface energy is untested."}, "notes": ["The cut breaks 3.7 Cs–I (3.93 Å) and 3.7 Hg–I (2.90 Å) bonds per nm², for the two new faces together.", "The slab is bare and stoichiometric. A learned potential (PET-OMat) chose its cut and starting positions, from which r²SCAN+rVV10 relaxed it, with its middle held. A reconstruction may have been missed.", "The remaining notes are on the crystal's structure and ground state.", "The gap of a halide in r²SCAN+rVV10 is typically 25 to 35% too narrow, by our tests.", "With spin–orbit coupling a gap in r²SCAN+rVV10 is usually too narrow, so it needn't be nearer the real one than the gap without."], "structure": {"cell": {"a": 7.401, "b": 21.71, "c": 7.627, "beta": 107.65}, "sites": [["Cs", "4b", 0, 0.1235, 0], ["Hg", "2a", 0.2378, 0, 0.5642], ["Hg", "4b", 0.3556, 0.1955, 0.6394], ["O", "2a", 0.8173, 0, 0.8069], ["H", "2a", 0.6923, 0, 0.8232], ["H", "2a", 0.7929, 0, 0.6747], ["I", "2a", 0.3709, 0, 0.9392], ["I", "2a", 0.8806, 0, 0.3261], ["I", "4b", 0.0091, 0.3045, 1.0119], ["I", "4b", 0.4544, 0.0976, 0.444], ["I", "4b", 0.4495, 0.3103, 0.4946]], "relaxed_in": "r²SCAN+rVV10", "starting_structure": "a measured one from the Crystallography Open Database", "slab": {"atoms": 32, "thickness_A": 21.7, "surface_cell": {"a": 7.4, "b": 7.63, "gamma": 107.7}}}, "values": {"surface_energy_J_per_m2": 0.2, "ionisation_energy_eV": 6.47, "electron_affinity_eV": 4.48, "ionisation_energy_hse06_eV": 6.79, "electron_affinity_hse06_eV": 4.22, "gap_at_face_eV": 1.99, "tensile_surface_stress_averaged_over_directions_N_per_m": 0.0, "outer_atoms_move_out_from_slab_middle_A": {"Hg": -0.46, "I": 0.23}}, "ground_state": {"method": "r²SCAN+rVV10", "program": "dft", "energy_above_hull_meV_per_atom": 0, "magnetic_order": "none"}, "notes_on_the_results": {"notes": ["The values leave out spin–orbit coupling, which takes the crystal's gap from 1.99 to 1.70 eV, and can move both band edges."]}, "run_times": {"this_property": ["The learned potential PET-OMat, first guess at the structure, which DFT may not use (16 atoms): 8 s on 4 vCPUs (AMD EPYC).", "The learned potential PET-OMat, screening and relaxations of candidate slabs, 5 runs (at most 128 atoms): from 85 s (1 face) to 6.7 min (14 faces) on 16 vCPUs, summing to 15 min.", "r²SCAN+rVV10 single point, 19 runs: from 23 s (32 atoms, 16 k-points) to 16 min (96 atoms, 20 k-points, cell with vacuum) on 16 vCPUs (Intel Xeon), summing to 74 min.", "r²SCAN+rVV10 single point, 7 runs (16 atoms): from 30 s (24 k-points) to 83 s (28 k-points) on 4 vCPUs (Intel Xeon), summing to 6.9 min.", "r²SCAN+rVV10 relaxation in a fixed cell, 2 runs (9 k-points, cell with vacuum): 28 s (16 atoms, 8 steps) and 60 s (32 atoms, 7 steps) on 16 vCPUs (Intel Xeon).", "r²SCAN+rVV10 single point with band energies (32 atoms, 9 k-points, bands at 20 k-points, cell with vacuum): 78 s on 16 vCPUs (Intel Xeon).", "r²SCAN+rVV10 single point with band energies, 2 runs (16 atoms, bands at 1 k-point): 21 s (15 k-points) and 52 s (20 k-points) on 4 vCPUs (Intel Xeon).", "HSE06 single point with band energies (16 atoms, 20 k-points, bands at 2 k-points): 46 s on 32 vCPUs (Intel Xeon).", "HSE06 single point (16 atoms, 4 k-points, cell with vacuum): 34 s on 16 vCPUs (Intel Xeon).", "Together these used 26 vCPU-hours.", "These runs were for 9 cuts of its faces together."]}}